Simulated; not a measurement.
{"formula": "Ba4AsH5", "space_group": "C2/m", "property": "band gap", "method": {"name": "HSE06, without phonons or spin–orbit coupling, but for the values that name the coupling", "program": "dft", "known_error": "In our tests on 150 semiconductors to which it gave 1 to 4 eV, HSE06 missed the measured gap by 0.3 eV on average, and was up to about 1 eV too narrow in ionic ones."}, "notes": ["Coordinates of k are in the reciprocal axes of the conventional cell."], "structure": {"cell": {"a": 14.815, "b": 4.462, "c": 7.666, "beta": 103.27}, "sites": [["Ba", "4i", 0.1481, 0, 0.3639], ["Ba", "4i", 0.3825, 0, 0.158], ["As", "2a", 0, 0, 0], ["H", "2c", 0, 0, 0.5], ["H", "4i", 0.2529, 0, 0.8096], ["H", "4i", 0.3335, 0, 0.4649]], "relaxed_in": "r²SCAN+rVV10", "starting_structure": "a calculated one from the Alexandria database"}, "values": {"band_gap_eV": 1.83, "gap_type": "indirect", "valence_top_at": "zone-boundary point k = (1, 0, −0.5)", "conduction_bottom_at": "zone-boundary point k = (0.5, 0.5, −0.5)", "least_direct_gap_eV": 2.18, "least_direct_gap_at": "zone-boundary point k = (0.5, 0.5, −0.5)", "band_gap_with_spin_orbit_eV": 1.82}, "ground_state": {"method": "r²SCAN+rVV10", "program": "dft", "energy_above_hull_meV_per_atom": 80, "band_gap_eV": 1.43, "magnetic_order": "none"}, "notes_on_the_results": {"notes": ["The gap with spin–orbit coupling is HSE06's, less the 0.01 eV that the coupling takes from the gap in r²SCAN on this structure."]}, "run_times": {"this_property": ["HSE06 single point with band energies (10 atoms, 72 k-points, bands at 6 k-points): 23 s on 16 vCPUs (Intel Xeon).", "r²SCAN single point, 2 runs (10 atoms): 8 s (36 k-points) and 15 s (160 k-points) on 4 vCPUs (Intel Xeon).", "r²SCAN single point with band energies (10 atoms, 36 k-points, bands at 101 k-points): 3 s on 16 vCPUs (AMD EPYC).", "r²SCAN single point with band energies (10 atoms, 36 k-points, bands at 69 k-points): 16 s on 4 vCPUs (Intel Xeon).", "r²SCAN+SOC single point with band energies (10 atoms, 36 k-points, with a search for the band edges over many further k-points): 15 s on 16 vCPUs (Intel Xeon).", "Together these used 14 vCPU-minutes.", "Of these, the runs added for a study of the band edges with spin–orbit coupling (methods run: r²SCAN, r²SCAN+SOC) used 7.4 vCPU-minutes.", "A calculation may also rest on runs that weren't added for it."]}}